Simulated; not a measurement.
{"reaction": "MoO(NEt2)4 → MoO(NEt2)3 + NEt2", "what": "Loss of NEt2 from tetrakis(diethylamido)oxomolybdenum as a radical, in the gas", "ligands": {"NEt2": "diethylamido"}, "about": "Each species is calculated as one uncharged molecule in vacuum, in its lowest form found, whatever its form in a real solid, liquid or vapour. Molecules are chosen to fill series, and some have never been made.", "series": ["Loss of X from Mo(O)X4 as a radical, in the gas"], "method": {"program": "The DFT code, in Gaussian basis sets, with all electrons and scalar relativity (X2C).", "structures": "Shapes, conformers and spins were searched with the learned potential OrbMol-v2. The lowest few of each spin were then relaxed in PBE0-D3(BJ), which also gave the harmonic vibrations. That used x2c-TZVPPall on C and H, and the energies' basis on other atoms.", "energies": "Single points on those structures, each with a search for lower electronic states, in x2c-TZVPPall (quadruple zeta from K on) with added diffuse functions, and with no counterpoise correction. Open shells are unrestricted, and so is a singlet where that lowers it. Each species has the spin that is lowest in ωB97M-V, which is the main method. ωB97M(2) is a double hybrid. Its second-order term can fail badly for a partly filled d shell, above all in the first row.", "thermal_terms": "An ideal gas at 1 bar, of rigid rotors with PBE0-D3(BJ)'s unscaled harmonic vibrations. The entropy of modes under about 100 cm⁻¹ is damped by Grimme's formula. Only one conformer counts, so entropies and free energies of floppy molecules are rough. All the methods share these terms, and the spin–orbit shift.", "charges_and_bond_orders": "Intrinsic charges and spin populations come from the DFT code's own form of intrinsic atomic orbitals, and bond orders are Wiberg–Mayer indices in similar orbitals.", "spin_orbit_coupling": "Its shift is that of self-consistent two-component PBE0, in a triple-zeta basis with spin–orbit core potentials on heavy atoms. A light degenerate radical has its first-order lowering instead, and a free F, Cl or Br atom has its hydride's shift plus that lowering (an atom's from the DFT code's built-in PBE atom)."}, "check_against_measurements": "This reaction counts as unchecked, as the check had too few cases like it. On 30 measured transition metals' bond enthalpies (nearly all to F, Cl or methyl, and none of them to Zr or Hf), ωB97M-V is off by a mean of 18 kJ/mol (4.8%), and passes the marks that were set beforehand.", "check_of_the_search": "Of 139 random reactions that were searched again, with 2.5 times the effort and other random starts, 0 of 263 species and 2 of 32 saddles came out over 4 kJ/mol lower. The largest fall in a barrier was 41 kJ/mol (13%). The reaction enthalpies moved by a mean of 0.1 kJ/mol (0.04%). That leaves out 1 whose repeat hadn't ended.", "products_less_reactants": {"enthalpy_at_298_K_kJ_per_mol": {"ωB97M-V": 128.2, "PBE0-D3(BJ)": 133.2, "r²SCAN-D4": 152.8, "ωB97M(2)": 172.4}, "agreement": "The 4 values agree on its sign. They span 44 kJ/mol, or 34% of ωB97M-V's.", "its_parts_kJ_per_mol": {"ωB97M-V electronic energy": 142.5, "spin–orbit shift": -0.1, "PBE0-D3(BJ) zero-point energy": -19.8, "heating to 298 K": 5.6}, "PBE0-D3(BJ)_entropy_at_298_K_J_per_mol_K": 251, "ωB97M-V_Gibbs_energy_at_1_bar_kJ_per_mol": {"298 K": 53, "500 K": 4, "700 K": -43}, "D3(BJ)_dispersion's_part_of_PBE0's_value_kJ_per_mol": 50.6}, "the_broken_bond_in_PBE0-D3(BJ)": {"ligand": "NEt2", "distances_Å": {"Mo–N": 2.033}, "bond_order": 0.83, "relaxed_force_constant_N_per_m": 248, "ligand's_intrinsic_charge_e": -0.24, "ligand's_Bader_charge_e": -0.38, "electronic_energy_to_part_the_unrelaxed_fragments_kJ_per_mol": 258, "their_relaxation_afterwards_kJ_per_mol": {"the rest": -97, "the ligand": -13}}, "ceilings_on_the_rate": {"method": "A rough ceiling, as no path was searched: the equilibrium constant, times the rate at which the two products would rejoin if every collision of hard spheres 5 Å across did so, and at most kT/h. A barrier to rejoining, a change of spin or the need to line up makes the real rate lower, perhaps by powers of ten. It's the forward rate alone, in the high-pressure limit, so a small molecule at a reactor's pressure can be far slower, and a surface far faster. The rates aren't checked against measurements, and an error of 10 kJ/mol changes one 8-fold at 300 °C. The methods share their entropies, whose error can be tenfold too, and isn't in the spread.", "200 °C": {"log10_of_the_rate_per_s": {"ωB97M-V": 8.5, "PBE0-D3(BJ)": 8.0, "r²SCAN-D4": 5.8, "ωB97M(2)": 3.6}, "spread_across_methods_in_powers_of_ten": 4.9, "in_ωB97M-V": {"set_by": "the products' parting", "ΔH_kJ_per_mol": 127, "log10_of_the_prefactor_of_exp(−ΔH/RT)_per_s": 22.5}}, "300 °C": {"log10_of_the_rate_per_s": {"ωB97M-V": 10.9, "PBE0-D3(BJ)": 10.4, "r²SCAN-D4": 8.6, "ωB97M(2)": 6.8}, "spread_across_methods_in_powers_of_ten": 4.0, "in_ωB97M-V": {"set_by": "the products' parting", "ΔH_kJ_per_mol": 126, "log10_of_the_prefactor_of_exp(−ΔH/RT)_per_s": 22.4}}, "400 °C": {"log10_of_the_rate_per_s": {"ωB97M-V": 12.5, "PBE0-D3(BJ)": 12.1, "r²SCAN-D4": 10.6, "ωB97M(2)": 9.1}, "spread_across_methods_in_powers_of_ten": 3.4, "in_ωB97M-V": {"set_by": "the products' parting", "ΔH_kJ_per_mol": 125, "log10_of_the_prefactor_of_exp(−ΔH/RT)_per_s": 22.2}}}, "species": [{"species": "MoO(NEt2)4", "name": "tetrakis(diethylamido)oxomolybdenum", "formula": "C16H40MoN4O", "spin": "singlet", "starts_relaxed": {"by the learned potential": 60, "by DFT, until clearly higher": 3}, "in_PBE0-D3(BJ)": {"bonds_to_the_centre": [{"ligand": "O", "count": 1, "distances_Å": {"Mo–O": 1.688}, "bond_order": 1.75, "relaxed_force_constant_N_per_m": 730, "ligand's_intrinsic_charge_e": -0.57}, {"ligand": "NEt2", "count": 1, "distances_Å": {"Mo–N": 2.021}, "bond_order": 0.79, "relaxed_force_constant_N_per_m": 259, "ligand's_intrinsic_charge_e": -0.3}, {"ligand": "NEt2", "count": 1, "distances_Å": {"Mo–N": 2.033}, "bond_order": 0.83, "relaxed_force_constant_N_per_m": 248, "ligand's_intrinsic_charge_e": -0.24}, {"ligand": "NEt2", "count": 1, "distances_Å": {"Mo–N": 1.956}, "bond_order": 0.93, "relaxed_force_constant_N_per_m": 319, "ligand's_intrinsic_charge_e": -0.23}, {"ligand": "NEt2", "count": 1, "distances_Å": {"Mo–N": 1.971}, "bond_order": 0.91, "relaxed_force_constant_N_per_m": 281, "ligand's_intrinsic_charge_e": -0.22}], "angles_degrees": {"N–Mo–N": [86, 88, 92, 94, 119, 174], "N–Mo–O": [86, 95, 112, 128]}, "centre's_charge_e": {"intrinsic": 1.56, "Bader": 2.48}, "dipole_moment_D": 2.66, "highest_filled_level_eV": -5.56, "orbital_gap_eV": 3.87, "zero_point_energy_kJ_per_mol": 1474.3, "entropy_at_298_K_J_per_mol_K": 777, "strongest_harmonic_infrared_bands_[cm⁻¹,km/mol]": [[966, 142], [2992, 144], [3012, 146], [3045, 261], [3120, 231]], "atoms_Å": "Mo 0.000 0.000 0.000; O -0.169 1.673 0.152; C -0.392 2.261 -2.929; C 0.372 0.957 -2.751; N -0.364 -0.044 -1.987; C -1.374 -0.690 -2.790; C -0.841 -1.726 -3.774; H -1.316 2.111 -3.491; H 0.216 2.984 -3.477; H -0.642 2.685 -1.957; H 0.644 0.554 -3.736; H 1.315 1.166 -2.242; H -2.100 -1.158 -2.128; H -1.933 0.067 -3.359; H -1.660 -2.154 -4.357; H -0.332 -2.542 -3.258; H -0.134 -1.285 -4.479; C 1.516 -1.841 3.019; C 0.137 -1.221 2.831; N 0.152 -0.021 2.027; C 0.204 1.175 2.848; C -1.164 1.609 3.352; H 1.447 -2.749 3.623; H 2.194 -1.151 3.524; H 1.954 -2.100 2.054; H -0.508 -1.956 2.345; H -0.299 -1.013 3.816; H 0.869 0.997 3.704; H 0.637 1.987 2.263; H -1.648 0.815 3.926; H -1.805 1.864 2.507; H -1.080 2.486 3.997; C 2.712 -2.777 -0.868; C 2.364 -1.374 -1.338; N 1.864 -0.526 -0.271; C 2.921 0.120 0.492; C 3.380 1.436 -0.114; H 1.827 -3.287 -0.484; H 3.119 -3.369 -1.691; H 3.458 -2.758 -0.070; H 1.609 -1.424 -2.123; H 3.255 -0.909 -1.782; H 3.772 -0.569 0.570; H 2.559 0.291 1.506; H 3.747 1.298 -1.133; H 2.552 2.147 -0.143; H 4.188 1.871 0.478; C -3.451 -0.032 0.311; C -2.602 -1.128 0.937; N -1.376 -1.394 0.213; C -1.265 -2.709 -0.387; C -1.014 -3.835 0.606; H -3.770 -0.304 -0.697; H -4.342 0.152 0.916; H -2.889 0.902 0.246; H -2.351 -0.831 1.963; H -3.189 -2.051 1.003; H -2.174 -2.939 -0.959; H -0.449 -2.689 -1.111; H -1.014 -4.796 0.087; H -0.048 -3.713 1.099; H -1.786 -3.871 1.376"}}, {"species": "MoO(NEt2)3", "name": "tris(diethylamido)oxomolybdenum", "formula": "C12H30MoN3O", "spin": "doublet", "⟨S²⟩_in_ωB97M-V": 0.753, "starts_relaxed": {"by the learned potential": 72, "by DFT, until clearly higher": 2}, "in_PBE0-D3(BJ)": {"bonds_to_the_centre": [{"ligand": "O", "count": 1, "distances_Å": {"Mo–O": 1.696}, "bond_order": 1.76, "relaxed_force_constant_N_per_m": 733, "ligand's_intrinsic_charge_e": -0.65}, {"ligand": "NEt2", "count": 2, "distances_Å": {"Mo–N": 1.943}, "bond_order": 0.95, "relaxed_force_constant_N_per_m": 338, "ligand's_intrinsic_charge_e": -0.25}, {"ligand": "NEt2", "count": 1, "distances_Å": {"Mo–N": 1.96}, "bond_order": 0.9, "relaxed_force_constant_N_per_m": 320, "ligand's_intrinsic_charge_e": -0.29}], "angles_degrees": {"N–Mo–N": [102, 106, 109], "N–Mo–O": [108, 114, 116]}, "centre's_charge_e": {"intrinsic": 1.45, "Bader": 2.25}, "centre's_intrinsic_spin_population": 0.89, "dipole_moment_D": 2.95, "highest_filled_level_eV": -4.9, "orbital_gap_eV": 3.69, "zero_point_energy_kJ_per_mol": 1102.0, "entropy_at_298_K_J_per_mol_K": 691, "strongest_harmonic_infrared_bands_[cm⁻¹,km/mol]": [[964, 185], [1040, 147], [2971, 158], [3008, 168], [3129, 190]], "atoms_Å": "Mo 0.000 0.000 0.000; O -0.200 -1.666 -0.251; C -3.845 0.083 -0.541; C -2.902 0.296 0.632; N -1.670 0.962 0.249; C -1.755 2.406 0.144; C -1.642 3.107 1.490; H -4.773 -0.390 -0.212; H -4.104 1.028 -1.022; H -3.376 -0.562 -1.286; H -2.658 -0.673 1.073; H -3.406 0.873 1.418; H -0.953 2.754 -0.513; H -2.697 2.688 -0.344; H -0.685 2.871 1.957; H -2.435 2.792 2.171; H -1.714 4.190 1.370; C -0.514 -0.307 -3.567; C -0.215 0.964 -2.786; N 0.683 0.776 -1.654; C 2.076 0.589 -2.026; C 2.763 1.868 -2.481; H -1.218 -0.098 -4.376; H -0.948 -1.066 -2.914; H 0.387 -0.730 -4.014; H -1.152 1.379 -2.408; H 0.206 1.720 -3.459; H 2.608 0.188 -1.160; H 2.167 -0.174 -2.810; H 2.294 2.284 -3.374; H 3.810 1.670 -2.721; H 2.729 2.628 -1.699; C 0.198 -1.065 2.975; C 1.353 -0.125 2.697; N 1.265 0.522 1.402; C 2.102 1.701 1.294; C 3.596 1.420 1.364; H 0.163 -1.881 2.251; H 0.298 -1.502 3.970; H -0.756 -0.530 2.941; H 2.296 -0.680 2.791; H 1.377 0.655 3.472; H 1.871 2.201 0.351; H 1.837 2.409 2.094; H 3.897 0.710 0.591; H 3.882 1.004 2.331; H 4.162 2.343 1.219"}}, {"species": "NEt2", "name": "diethylaminyl radical", "formula": "C4H10N", "smiles": "CC[N]CC", "spin": "doublet", "⟨S²⟩_in_ωB97M-V": 0.754}], "run_times": ["search over shapes, conformers and spins, with the learned potential OrbMol-v2, 3 runs (15 to 62 atoms): 29 to 1,505 s each on 4 vCPUs (AMD EPYC).", "PBE0-D3(BJ) relaxations and vibrations, in the DFT code (62 atoms): 1,878 s on 32 vCPUs (AMD EPYC).", "single points in four functionals, with PBE0's charges and bond orders, in the DFT code (62 atoms): 596 s on 32 vCPUs (AMD EPYC).", "PBE0-D3(BJ) relaxations and vibrations, in the DFT code (47 atoms): 6,106 s on 16 vCPUs (AMD EPYC).", "single points in four functionals, with PBE0's charges and bond orders, in the DFT code (47 atoms): 728 s on 16 vCPUs (AMD EPYC).", "PBE0-D3(BJ) relaxations and vibrations, in the DFT code (15 atoms): 48 s on 4 vCPUs (AMD EPYC).", "single points in four functionals, with PBE0's charges and bond orders, in the DFT code (15 atoms): 64 s on 4 vCPUs (AMD EPYC).", "PBE0 single points without and with spin–orbit coupling, in the DFT code (62 atoms): 55 s on 32 vCPUs (AMD EPYC).", "PBE0 single points without and with spin–orbit coupling, in the DFT code (47 atoms): 565 s on 16 vCPUs (AMD EPYC).", "PBE0 single points without and with spin–orbit coupling, in the DFT code (15 atoms): 57 s on 4 vCPUs (AMD EPYC).", "PBE0-D3(BJ) single points of the two unrelaxed fragments, in the DFT code (47 atoms): 53 s on 16 vCPUs (AMD EPYC)."]}